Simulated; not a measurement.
{"formula": "Li3Cr2TiS6", "space_group": "C2/m", "property": "relaxed structure and formation energy", "method": {"name": "r²SCAN", "program": "dft", "known_error": "On compounds other than oxides and halides in our tests, it missed measured formation enthalpies by 0.06 eV per atom and volumes by 1.6% on average. Its competing phases and elements may have used any of our builds. Put on one zero, their energies agreed within 0.13 meV per atom in nine of ten, but about one magnetic run in fifty ended in another state."}, "notes": ["A learned potential took the relaxation's first steps, and DFT finished it. No distortion of lower symmetry was looked for, except any that an order of spins or orbitals brings, so the crystal may be unstable against one.", "The hull is built from a list of measured and predicted phases of these elements, in the same method. Most of those were relaxed by a learned potential and then loosely by DFT, which in a few left the potential's cell as it was.", "In our tests the cohesive energies of 22 transition metals missed by 0.4 eV per atom on average, and a compound carries its elements' errors in proportion.", "A label such as Li1 counts that element's sites, in the structure's order.", "The formation energy is relative to bcc Li, antiferromagnetic bcc Cr, ω-Ti (lower in r²SCAN than its usual form) and orthorhombic S₈.", "Our list of phases has no other structure of this formula, so none was compared.", "Its gap is called direct or indirect in the zone of the magnetic cell, which is 4 times as large as the crystal's primitive cell and folds its bands.", "r²SCAN can choose the wrong magnetic order, or give one to a crystal that really has none."], "caution": "Some of these results are doubtful; see the notes after them.", "values": {"formation_energy_eV_per_atom": -1.388, "energy_above_hull_meV_per_atom": 23, "cohesive_energy_eV_per_atom": 4.23, "band_gap_eV": 0.18, "gap_is_direct": false, "least_direct_gap_eV": 0.27, "density_g_per_cm3": 3.16, "volume_Å3_per_atom": 15.99, "magnetic_order": "antiferromagnetic", "kind_of_order_is_decided_in_this_method": true, "net_moment_μB_per_formula_unit": 0.0, "dimensions_of_bonding": 3, "is_polar": false, "nearest_neighbours_Å": {"Cr–S": 2.42, "Ti–S": 2.48, "Li–S": 2.56}, "neighbours": {"Li1 and Li2": "6 S at 2.56 to 2.64 Å [LiS₆ octahedron, angles 84 to 96°]", "Cr": "6 S (3 at 2.42 and 3 at 2.43 Å) [CrS₆ octahedron, angles 87 to 93°]", "Ti": "6 S at 2.48 Å [TiS₆ octahedron]", "S1": "2 Cr at 2.43 Å, 1 Ti at 2.48 Å and 3 Li (1 at 2.56 and 2 at 2.62 Å)", "S2": "3 Cr at 2.42 Å and 3 Li (2 at 2.63 and 1 at 2.64 Å)", "S3": "1 Cr at 2.43 Å, 2 Ti at 2.48 Å and 3 Li (2 at 2.56 and 1 at 2.60 Å)"}, "shortest_distances_of_other_pairs_Å": {"Cr–Ti": 3.49, "Li–Li": 3.49, "Cr–Cr": 3.5, "Ti–Ti": 3.5, "Li–Cr": 3.62, "Li–Ti": 3.63}, "lowest_mixture_of_other_formulas": [{"formula": "LiCrS2", "space_group": "P-3m1", "share_of_atoms": 0.667, "formation_energy_eV_per_atom": -1.299, "structure_is_from": "the Materials Project"}, {"formula": "LiTiS2", "space_group": "P-3m1", "share_of_atoms": 0.333, "formation_energy_eV_per_atom": -1.633, "structure_is_from": "the Materials Project"}], "energy_above_that_mixture_meV_per_atom": 23}, "structure": {"cell": {"a": 15.726, "b": 3.499, "c": 7.261, "beta": 106.2}, "sites": [["Li", "2a", 0, 0, 0], ["Li", "4i", 0.3331, 0, 0.6687], ["Cr", "4i", 0.334, 0, 0.1682], ["Ti", "2c", 0, 0, 0.5], ["S", "4i", 0.1644, 0, 0.5982], ["S", "4i", 0.1739, 0, 0.066], ["S", "4i", 0.495, 0, 0.2544]], "relaxed_in": "r²SCAN", "before_relaxation": {"source": "a calculated one, made by putting other elements into a structure from the Materials Project or the Crystallography Open Database and relaxing it with the learned potential PET-OMat", "space_group": "C2/m", "cell": {"a": 15.696, "b": 3.5, "c": 7.251, "beta": 106.22}, "sites": [["Li", "2a", 0, 0, 0], ["Li", "4i", 0.3328, 0, 0.6706], ["Cr", "4i", 0.3345, 0, 0.1679], ["Ti", "2c", 0, 0, 0.5], ["S", "4i", 0.1638, 0, 0.5982], ["S", "4i", 0.1744, 0, 0.0651], ["S", "4i", 0.4959, 0, 0.2551]]}}, "notes_on_the_results": {"notes": ["Through its 6 S, Li1 shares edges with 6 Li, 4 Cr and 2 Ti, and corners with 2 Cr and 4 Ti. Through its 6 S, Li2 shares edges with 6 Li, 4 Cr and 2 Ti, and corners with 5 Cr and 1 Ti. Through its 6 S, Cr shares edges with 6 Li, 4 Cr and 2 Ti, and corners with 6 Li. Through its 6 S, Ti shares edges with 6 Li, 4 Cr and 2 Ti, and corners with 6 Li.", "In its magnetic order, a distortion strains the crystal by up to 0.2% and shifts atoms by up to 0.06 Å, which is averaged out in the structure that is given. Before that averaging, Ti has 6 S at 2.45 to 2.52 Å.", "Calculated moments can open a gap as narrow as this crystal's in one that is really a metal, as r²SCAN's do in TaSe₂, though a real gap may also be wider."]}, "run_times": {"relaxation_and_ground_state": ["The learned potential PET-OMat, first guess at the structure, which DFT may not use (12 atoms): 8 s on 4 vCPUs (AMD EPYC).", "r²SCAN single point (12 atoms, 60 k-points, spin-polarised): 16 s on 4 vCPUs (Intel Xeon).", "r²SCAN single point, 24 runs: from 6 s (12 atoms, 288 k-points, light settings) to 5.0 min (48 atoms, 192 k-points, spin-polarised) on 16 vCPUs, summing to 18 min.", "r²SCAN relaxation (12 atoms, 240 k-points, spin-polarised, 6 steps): 1.9 min on 16 vCPUs (Intel Xeon).", "r²SCAN relaxation, 6 runs (spin-polarised): from 12 s (12 atoms, 96 k-points, 5 steps) to 81 s (24 atoms, 384 k-points, 5 steps) on 16 vCPUs, summing to 3.9 min.", "r²SCAN single point with band energies, 3 runs (48 atoms, 192 k-points, spin-polarised): from 2.5 min (bands at 30 k-points) to 3.1 min (bands at 15 k-points) on 16 vCPUs (AMD EPYC), summing to 8.7 min.", "Together these used 8.7 vCPU-hours."]}}